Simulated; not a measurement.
{"formula": "SrPt2Si", "space_group": "P6_222", "property": "electron–phonon coupling and superconductivity", "method": {"name": "An attempt at harmonic phonons and their coupling to the electrons by linear response in PBEsol, with spin–orbit coupling", "program": "dft", "known_error": "In our tests on 11 heavy superconductors it gave 0.4 to 3.4 times the measured transition temperatures, and typically 0.8 times."}, "notes": ["The second relaxation has no spin–orbit coupling.", "It's in PBEsol since we don't run r²SCAN's linear response with spin–orbit coupling."], "values": {"electron_phonon_coupling_lambda": null, "superconducting_temperature_K": null}, "structure": {"cell": {"a": 6.158, "c": 7.405}, "sites": [["Sr", "3c", 0.5, 0, 0], ["Pt", "6i", 0.1308, 0.2616, 0], ["Si", "3d", 0.5, 0, 0.5]], "relaxed_in": "r²SCAN", "starting_structure": "a calculated one, made by putting other elements into a structure from the Materials Project or the Crystallography Open Database and relaxing it with the learned potential PET-OMat"}, "ground_state": {"method": "r²SCAN", "program": "dft", "energy_above_hull_meV_per_atom": 0, "magnetic_order": "none"}, "notes_on_the_results": {"notes": ["No value is given. In PBEsol it has an imaginary harmonic phonon, of 1.2i meV at q = (0, 0, 0.5) in the reciprocal axes of the cell that is given, which is small enough to be an error of the meshes or the functional. In that phonon, Pt has 60% of the atoms' mean square displacement, Sr 29% and Si 11%. That displacement is 76% in the plane of a and b and 24% along c. Of the mean square motion between Pt and its nearest neighbours (Si), nearly all is across the bonds. There were 2 runs, in which the phonons' mesh, the k-points and the Fermi surface's mesh stood for supercells of the following widths. At 12, 37 and 86 Å, a calculated phonon was imaginary, at 1.2i meV. At 12, 49 and 86 Å, the same happened. For the linear response, the crystal was first relaxed again in PBEsol, where its volume is 2.0% smaller."]}, "run_times": {"this_property": ["PBEsol single point, 2 runs (12 atoms): 9 s (48 k-points) and 30 s (448 k-points) on 4 vCPUs (Intel Xeon).", "PBEsol relaxation (12 atoms, 180 k-points, 6 steps): 29 s on 4 vCPUs (Intel Xeon).", "PBEsol+SOC DFPT electron–phonon coupling with its ground state, Boltzmann resistivity and Eliashberg equations, completed despite an imaginary phonon, 2 runs (12 atoms, 2×2×2 q-mesh, 14×14×14 fine k- and q-mesh): 19 min (6×6×6 k-mesh) and 26 min (8×8×8 k-mesh) on 60 vCPUs (AMD EPYC).", "Together these used 45 vCPU-hours."]}}